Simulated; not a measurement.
{"formula": "Na3NdSc2Te6", "space_group": "C2/m", "property": "point defect", "of": {"defect": "F on Te's site", "site": ["Te", "8j", 0.2468, 0.1761, 0.2702]}, "method": {"name": "HSE06 supercell at one k-point, with the atoms held where r²SCAN+rVV10 left them after a search in PBEsol, and corrected for its size", "program": "VASP 6.6.1, with our DFT code for the band gap and the permittivities, and pydefect 0.10.1 for the correction"}, "notes": ["Charges from +1 to −1 were calculated, in a supercell of 48 atoms whose images lie 11.7 Å apart. There, at one mean-value k-point, away from Γ, VASP relaxed eleven defect structures with PBEsol, and then, with r²SCAN+rVV10, the best at each charge that the defect held. A relaxation stops, often at its first step in the second functional, once it is predicted to gain under 4 meV more in the first or 8 meV in the second, and that gain is counted. One that runs out of steps may have up to 50 meV left. The size correction (after Kumagai and Oba) uses a static permittivity of 10.4 to 19.8 by axis. Of two sites it is on the one that is lowest at a charge of +1, by 0.05 eV in PBEsol. Its other charges were started only there, and on another site its levels may differ.", "Only the nearest neighbours are listed, so longer bonds may be left out.", "A shallow level's depth isn't the hybrid's own, since the model takes its mass and permittivity from the study in r²SCAN.", "The remaining notes are on the crystal's structure and ground state.", "Nd is calculated as trivalent, with its 4f electrons held in the core, so their moment and levels are left out. Its PAW file is pslibrary's, regenerated with an added f projector that was set by agreement with VASP.", "Without spin–orbit coupling, a narrow gap in r²SCAN+rVV10 of a compound of Sb, Te, Hg or Tl can be too wide as well as too narrow.", "With spin–orbit coupling a gap in r²SCAN+rVV10 is usually too narrow, so it needn't be nearer the real one than the gap without.", "The ground state's values with spin–orbit coupling are our DFT code's without it, plus the changes that VASP finds in r²SCAN, since our DFT code can't add it with our PAW files that hold 4f electrons in the core."], "caution": "Some of these results are doubtful; see the notes after them.", "structure": {"cell": {"a": 7.481, "b": 12.965, "c": 7.824, "beta": 108.7}, "sites": [["Na", "2a", 0, 0, 0], ["Na", "4g", 0, 0.3402, 0], ["Nd", "2d", 0, 0.5, 0.5], ["Sc", "4h", 0, 0.1679, 0.5], ["Te", "4i", 0.2237, 0, 0.7283], ["Te", "8j", 0.2468, 0.1761, 0.2702]], "relaxed_in": "r²SCAN+rVV10", "starting_structure": "a calculated one from the Alexandria database"}, "values": {"host_band_gap_eV": 1.52, "stable_charges": [1, 0], "transition_levels": [{"charges": "+1/0", "above_valence_band_eV": 1.49, "below_conduction_band_eV": 0.03, "kind": "shallow donor"}]}, "ground_state": {"method": "r²SCAN+rVV10", "program": "our DFT code", "energy_above_hull_meV_per_atom": 12, "magnetic_order_without_4f_moments": "none"}, "notes_on_the_results": {"notes": ["VASP then ran HSE06 on two of the defect's structures and on the perfect cell, with the atoms held. Those are the states that were stable in r²SCAN or might become so, and the hybrid hasn't tested any other charge. The valence-band top is the perfect cell's highest level, moved by r²SCAN's step from its k-point to the true top, and the gap of 1.5 eV is HSE06's by our DFT code. These values leave out spin–orbit coupling, which narrows the ground state's gap by 0.28 eV. The 4f electrons of Nd are held in the core, so any band edge, level or trapping that they would bring is left out.", "As the Fermi level rises through the gap, the defect's charge goes from +1 to 0. (+1/0) is shallow: no deeper state of its electron was found, and a hydrogen-like model with a calculated band mass of 0.55 free-electron masses binds it by roughly 0.03 eV. No negative state was found to be stable in the gap.", "Counting from the valence-band top, the study from r²SCAN+rVV10's energies, in the same gap, has (+1/0) shallow, about 0.03 eV from the conduction-band bottom by a hydrogen-like model.", "At a charge of +1, it has 1 Sc at 2.08 Å and 1 Nd at 2.38 Å, where Te had 2 Sc at 2.96 Å, 1 Nd at 3.14 Å and 3 Na at 3.15 to 3.27 Å (of which 3 Na are now 3.57 to 4.33 Å away and 1 Sc is now 3.65 Å away), and lies 1.1 Å off the site.", "In HSE06 some of the charge is in a band at a charge of 0, so that state is left out.", "At a charge of −1 the extra electrons spread widely from each of the search's usual starting structures that settled in PBEsol, whose conduction band lies too low. So four distorted starting structures were relaxed again at a k-point where that band lies 0.31 eV higher. None gave a settled structure with those electrons localised in the gap. A DX centre isn't ruled out.", "These further numbers aren't settled. A state at a charge of 0 isn't counted, since some of the charge is in a band. If it is counted, then by HSE06's own states, at +1 and 0, (+1/0) lies 0.04 eV below the conduction-band bottom. The energy of so spread an electron depends on the cell. At its one k-point, the perfect crystal's lowest empty level lies 0.12 eV above the conduction-band bottom, and the electron gains up to 0.09 eV by exchange with itself.", "The remaining notes are on the crystal's structure and ground state.", "The ground state's band edges weren't searched for again with spin–orbit coupling, so its gap with that may be too wide."], "on_the_method": {"known_error": "Twenty donors' levels were 0.13 eV from measured ones on average, but the eight deeper than 0.1 eV were 0.3 off and the worst 1.2."}}, "run_times": {"this_property": ["Our DFT code, r²SCAN single point, 2 runs (12 atoms): 13 s (3×3×3 k-mesh) and 31 s (108 k-points) on 4 vCPUs (Intel Xeon).", "Our DFT code, r²SCAN single point with band energies (12 atoms, 3×3×3 k-mesh, bands at 69 k-points): 12 s on 16 vCPUs (Intel Xeon).", "Our DFT code, r²SCAN single point with band energies, 3 runs (12 atoms): from 18 s (3×3×3 k-mesh, bands at 15 k-points) to 25 s (3×3×3 k-mesh, bands at 32 k-points) on 4 vCPUs (Intel Xeon), summing to 62 s.", "Our DFT code, HSE06 single point with band energies (12 atoms, 45 k-points, bands at 4 k-points): 3.9 min on 16 vCPUs (Intel Xeon).", "Our DFT code, r²SCAN DFPT Γ-point phonons, permittivity and Born charges with their ground state (12 atoms, 45 k-points, 96-point k-mesh for the field's response in a reduced basis): 13 min on 16 vCPUs (AMD EPYC).", "Our DFT code, r²SCAN DFPT permittivity and Born charges with their ground state (12 atoms, 180 k-points, 640-point k-mesh for the field's response in a reduced basis): 23 min on 16 vCPUs (Intel Xeon).", "pydefect, finite-size charge corrections, 11 runs: 2 to 4 s each on 4 vCPUs, summing to 36 s.", "Its runs, timed or not, include those on the perfect crystal, and the semilocal search for the defect's structures."]}}